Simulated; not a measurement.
{"material": "amorphous B₀.₈Si₀.₂O₁.₆ on Si₃Ge", "family": "amorphous insulators on silicon, germanium and other cubic channels", "design": {"channel": "Si3Ge", "host": "B", "guest": "Si", "share": 0.2, "nitrogen": 0}, "what": "one cell of amorphous B₀.₈Si₀.₂O₁.₆", "formula": "B40O80Si10", "method": "Quenched from the melt with the learned potential PET-MAD, which also gave the vibrations, and relaxed with its cell in r²SCAN (our DFT code). The gap with vibrations is from one snapshot, so its difference from the gap at rest is noisy. A gap is at Γ. It passes over one filled level for every 20 anions, and up to as many empty ones that are spread over fewer than ten atoms. The optical permittivity is from r²SCAN in VASP.", "check_against_measurements": {"summary": "This method failed its check, against internal photoemission from one group on 12 channels and photoemission from seven groups on silicon. Between channels, a change in the insulator's conduction edge over the channel's valence edge was 0.68 eV off (root mean square), where 0.5 was allowed and predicting no change gives 0.70. A change of insulator was 0.69 eV off for electrons, against 0.64, and 0.87 for holes, against 0.92. Without silica, both were about twice as far off as predicting no change. Against internal photoemission, the conduction edges of insulators other than silica lay 0.5 eV too low on silicon, on average, and 0.5 eV too high on germanium. Barriers for holes were 0.7 eV too high on average, and Al₂O₃'s and HfO₂'s on silicon 0.9 to 2.3 eV too high. Nine of the alloy channels weren't compared, SiGe among them. The channel's gap, which the barrier for electrons subtracts, is unchecked, as are the density, the permittivity and the bonds.", "properties": {}}, "caveats": ["By our own rule, a cell is partly crystallised if its cations' strongest Bragg peak is over half a perfect crystal's. Glassy ones have 0.15 to 0.4 of it, and some lie between.", "The hybrid's gaps of these glasses can miss those of real films by about 2 eV either way. Silica's is 9.9 eV against a measured 8.9 (Afanas'ev and Stesmans, 2000)."], "quench_ps": 13.8, "partly_crystallised": false, "density_g_cm3": 1.584, "optical_permittivity_zz": 1.911, "gap_ev": {"r2scan": 6.614, "hse06": 7.605, "dielectric_dependent_pbe0": 11.059, "dielectric_dependent_pbe0_with_vibrations": 10.552}, "cations": {"B": {"anions_around": 2.95, "median_bond_angstrom": 1.364}, "Si": {"anions_around": 4.0, "median_bond_angstrom": 1.616}}, "largest_force_left_ev_angstrom": 0.067, "structure_from_learned_potential": {"lattice_angstrom": [[12.843, 0.0, 0.0], [0.0, 12.843, 0.0], [0.0, 0.0, 12.843]], "sites_fractional": [["B", 0.3954, 0.9761, 0.5794], ["B", 0.0439, 0.0376, 0.1286], ["B", 0.095, 0.162, 0.2825], ["O", 0.5012, 0.9095, 0.1537], ["O", 0.553, 0.1626, 0.6556], ["B", 0.8201, 0.144, 0.2944], ["B", 0.6206, 0.5915, 0.6229], ["B", 0.1084, 0.5322, 0.4711], ["O", 0.0944, 0.0948, 0.2011], ["O", 0.6713, 0.8562, 0.1097], ["O", 0.5346, 0.5399, 0.587], ["B", 0.7586, 0.0615, 0.9193], ["O", 0.7077, 0.5873, 0.9146], ["O", 0.6458, 0.5909, 0.7247], ["O", 0.0853, 0.2871, 0.0896], ["O", 0.3525, 0.8783, 0.5919], ["O", 0.8564, 0.5598, 0.2036], ["B", 0.2587, 0.0187, 0.4568], ["B", 0.2222, 0.1942, 0.6922], ["O", 0.8384, 0.9765, 0.5631], ["B", 0.3431, 0.3196, 0.6001], ["O", 0.4915, 0.9939, 0.6167], ["O", 0.358, 0.7032, 0.5494], ["O", 0.1746, 0.7712, 0.1286], ["O", 0.1589, 0.012, 0.4928], ["B", 0.6572, 0.3551, 0.4768], ["O", 0.9111, 0.3741, 0.4297], ["O", 0.9608, 0.0828, 0.7491], ["O", 0.2443, 0.7606, 0.3983], ["Si", 0.5104, 0.513, 0.4647], ["O", 0.2255, 0.5777, 0.1062], ["O", 0.8721, 0.9004, 0.0886], ["O", 0.9799, 0.4342, 0.1035], ["B", 0.0803, 0.0299, 0.4206], ["O", 0.2736, 0.3822, 0.5497], ["O", 0.2414, 0.1013, 0.7385], ["B", 0.9836, 0.3747, 0.5079], ["O", 0.0106, 0.957, 0.3922], ["O", 0.3109, 0.2469, 0.6689], ["B", 0.074, 0.6812, 0.3586], ["B", 0.391, 0.7834, 0.6163], ["O", 0.5611, 0.8877, 0.8131], ["Si", 0.2612, 0.4614, 0.0804], ["B", 0.498, 0.3962, 0.8354], ["O", 0.9777, 0.301, 0.5839], ["O", 0.0267, 0.6333, 0.097], ["O", 0.4117, 0.8912, 0.3108], ["B", 0.0164, 0.3536, 0.0438], ["B", 0.9864, 0.8538, 0.4074], ["B", 0.3489, 0.4077, 0.9548], ["O", 0.7785, 0.0663, 0.2589], ["B", 0.8581, 0.1044, 0.7646], ["O", 0.5323, 0.6123, 0.3914], ["B", 0.7629, 0.0375, 0.6084], ["O", 0.2151, 0.5327, 0.4613], ["B", 0.3029, 0.8828, 0.8962], ["O", 0.0559, 0.6211, 0.4457], ["O", 0.6851, 0.6409, 0.5545], ["B", 0.143, 0.3116, 0.1765], ["O", 0.0504, 0.1805, 0.8818], ["O", 0.2182, 0.3865, 0.1721], ["O", 0.9075, 0.827, 0.4731], ["O", 0.3897, 0.4863, 0.4479], ["Si", 0.786, 0.8097, 0.0937], ["O", 0.0928, 0.9531, 0.0883], ["B", 0.0346, 0.2819, 0.672], ["O", 0.3863, 0.4433, 0.0509], ["B", 0.0386, 0.0935, 0.8221], ["B", 0.5696, 0.0659, 0.6166], ["O", 0.538, 0.4873, 0.8697], ["B", 0.4873, 0.8559, 0.2441], ["B", 0.7068, 0.7384, 0.5182], ["O", 0.869, 0.2264, 0.3296], ["O", 0.2783, 0.9426, 0.8119], ["O", 0.8631, 0.5691, 0.9992], ["O", 0.7598, 0.8097, 0.5758], ["O", 0.589, 0.4202, 0.4289], ["O", 0.9933, 0.3135, 0.7649], ["O", 0.5446, 0.7693, 0.2655], ["O", 0.4031, 0.3655, 0.8743], ["B", 0.0107, 0.2783, 0.8641], ["O", 0.1079, 0.0132, 0.8328], ["O", 0.1285, 0.2622, 0.2691], ["O", 0.6484, 0.3258, 0.579], ["O", 0.6621, 0.0312, 0.5764], ["O", 0.2798, 0.9352, 0.1864], ["Si", 0.4817, 0.7895, 0.8157], ["B", 0.7899, 0.6403, 0.2251], ["O", 0.6791, 0.0158, 0.8643], ["O", 0.0352, 0.7801, 0.3493], ["Si", 0.5492, 0.2875, 0.6482], ["B", 0.207, 0.02, 0.7962], ["B", 0.2935, 0.4655, 0.4864], ["O", 0.7879, 0.1055, 0.6859], ["O", 0.2569, 0.896, 0.989], ["O", 0.126, 0.2289, 0.6656], ["Si", 0.2012, 0.8897, 0.1005], ["Si", 0.6118, 0.6924, 0.3373], ["O", 0.7845, 0.738, 0.9893], ["O", 0.9468, 0.0677, 0.0945], ["O", 0.0753, 0.1291, 0.3811], ["O", 0.0598, 0.4478, 0.5124], ["O", 0.4544, 0.7577, 0.6955], ["O", 0.3401, 0.0449, 0.5214], ["O", 0.8165, 0.7385, 0.1927], ["O", 0.698, 0.6228, 0.275], ["O", 0.5376, 0.6905, 0.8678], ["B", 0.8374, 0.3064, 0.3967], ["B", 0.3219, 0.9429, 0.283], ["O", 0.5492, 0.3367, 0.7635], ["O", 0.1195, 0.6327, 0.2752], ["Si", 0.1371, 0.6556, 0.1532], ["O", 0.7765, 0.0416, 0.0214], ["O", 0.5604, 0.9426, 0.9879], ["B", 0.8348, 0.8742, 0.5351], ["O", 0.4477, 0.3291, 0.5845], ["B", 0.7856, 0.6332, 0.9675], ["B", 0.2992, 0.7302, 0.4696], ["B", 0.602, 0.9474, 0.8909], ["B", 0.8651, 0.0049, 0.07], ["O", 0.3783, 0.809, 0.8834], ["O", 0.673, 0.7653, 0.4211], ["O", 0.2405, 0.4179, 0.9589], ["O", 0.8273, 0.1228, 0.8654], ["O", 0.7349, 0.3123, 0.4175], ["B", 0.5806, 0.9026, 0.0839], ["O", 0.2737, 0.0073, 0.3523], ["Si", 0.6064, 0.5887, 0.8433], ["O", 0.9849, 0.3433, 0.9434], ["Si", 0.9325, 0.5504, 0.1015]]}, "structure_after_r2scan": {"lattice_angstrom": [[13.044, 0.128, -0.106], [0.128, 12.226, -0.441], [-0.106, -0.441, 13.123]], "sites_fractional": [["B", 0.4237, 0.9597, 0.5664], ["B", 0.0202, 0.0482, 0.1487], ["B", 0.1026, 0.1657, 0.2989], ["O", 0.5068, 0.9172, 0.1563], ["O", 0.5416, 0.1624, 0.6343], ["B", 0.8414, 0.1177, 0.3422], ["B", 0.6117, 0.6119, 0.625], ["B", 0.1081, 0.5432, 0.4587], ["O", 0.0354, 0.1065, 0.2394], ["O", 0.6602, 0.8469, 0.0781], ["O", 0.5293, 0.5615, 0.5776], ["B", 0.7531, 0.0561, 0.9218], ["O", 0.7006, 0.5636, 0.9058], ["O", 0.6312, 0.5991, 0.7251], ["O", 0.0903, 0.2651, 0.094], ["O", 0.3701, 0.8786, 0.6068], ["O", 0.852, 0.5545, 0.2122], ["B", 0.283, 0.0071, 0.4474], ["B", 0.2328, 0.1814, 0.6761], ["O", 0.8511, 0.9998, 0.5511], ["B", 0.3398, 0.3182, 0.5809], ["O", 0.5236, 0.9744, 0.5921], ["O", 0.3274, 0.6959, 0.5817], ["O", 0.1483, 0.7666, 0.0993], ["O", 0.1946, 0.0218, 0.5012], ["B", 0.6526, 0.3595, 0.4732], ["O", 0.9028, 0.3854, 0.4624], ["O", 0.9576, 0.0811, 0.741], ["O", 0.2517, 0.7672, 0.419], ["Si", 0.5045, 0.5227, 0.4585], ["O", 0.1992, 0.5602, 0.0857], ["O", 0.8588, 0.8919, 0.0904], ["O", 0.9739, 0.4117, 0.1198], ["B", 0.1102, 0.048, 0.4408], ["O", 0.2707, 0.3814, 0.5308], ["O", 0.2641, 0.0924, 0.7268], ["B", 0.9894, 0.3913, 0.5234], ["O", 0.0298, 0.9811, 0.4259], ["O", 0.3112, 0.2358, 0.637], ["B", 0.0803, 0.6949, 0.3444], ["B", 0.3784, 0.7781, 0.6426], ["O", 0.5312, 0.9121, 0.8252], ["Si", 0.2558, 0.4443, 0.0648], ["B", 0.4885, 0.4029, 0.8223], ["O", 0.9997, 0.3211, 0.5985], ["O", 0.0036, 0.6205, 0.0945], ["O", 0.4115, 0.8741, 0.2962], ["B", 0.0212, 0.3365, 0.0534], ["B", 0.0005, 0.8747, 0.4101], ["B", 0.3447, 0.3953, 0.9392], ["O", 0.8066, 0.0359, 0.297], ["B", 0.8578, 0.0896, 0.7693], ["O", 0.5245, 0.6219, 0.3868], ["B", 0.7707, 0.0518, 0.6017], ["O", 0.2125, 0.5357, 0.4451], ["B", 0.2937, 0.8882, 0.9079], ["O", 0.0582, 0.6332, 0.4249], ["O", 0.6786, 0.6714, 0.5747], ["B", 0.1596, 0.2922, 0.1713], ["O", 0.062, 0.1729, 0.8703], ["O", 0.2331, 0.3676, 0.1567], ["O", 0.915, 0.8393, 0.4553], ["O", 0.386, 0.4927, 0.4429], ["Si", 0.7739, 0.7975, 0.0882], ["O", 0.0891, 0.9725, 0.1117], ["B", 0.0555, 0.2899, 0.6801], ["O", 0.3782, 0.4465, 0.0323], ["B", 0.0455, 0.0874, 0.7997], ["B", 0.5814, 0.0663, 0.594], ["O", 0.514, 0.5048, 0.8592], ["B", 0.4947, 0.8528, 0.2359], ["B", 0.704, 0.7595, 0.5232], ["O", 0.8805, 0.2056, 0.3896], ["O", 0.2863, 0.9384, 0.8179], ["O", 0.8388, 0.5254, 0.0121], ["O", 0.7761, 0.8283, 0.5646], ["O", 0.5823, 0.422, 0.4248], ["O", 0.0256, 0.3294, 0.7755], ["O", 0.5624, 0.7707, 0.2556], ["O", 0.4007, 0.3588, 0.8573], ["B", 0.0325, 0.2803, 0.8661], ["O", 0.1169, 0.005, 0.7886], ["O", 0.1608, 0.2465, 0.2627], ["O", 0.6411, 0.3306, 0.5713], ["O", 0.6777, 0.0552, 0.5543], ["O", 0.2786, 0.9118, 0.1766], ["Si", 0.4695, 0.8003, 0.8387], ["B", 0.7807, 0.6361, 0.2334], ["O", 0.6627, 0.0343, 0.8707], ["O", 0.053, 0.8035, 0.3442], ["Si", 0.5433, 0.2936, 0.6349], ["B", 0.2201, 0.0141, 0.7794], ["B", 0.2908, 0.4679, 0.4737], ["O", 0.7808, 0.0982, 0.6987], ["O", 0.226, 0.9107, 0.9832], ["O", 0.1328, 0.2136, 0.6682], ["Si", 0.186, 0.8904, 0.0958], ["Si", 0.6104, 0.6979, 0.3424], ["O", 0.7904, 0.7113, 0.9902], ["O", 0.9298, 0.0685, 0.0978], ["O", 0.1138, 0.1482, 0.3999], ["O", 0.0606, 0.4682, 0.5119], ["O", 0.4268, 0.7498, 0.7279], ["O", 0.3776, 0.0171, 0.493], ["O", 0.7877, 0.7346, 0.1912], ["O", 0.7023, 0.6179, 0.2967], ["O", 0.5492, 0.7119, 0.882], ["B", 0.8385, 0.3055, 0.4273], ["B", 0.3212, 0.9254, 0.2717], ["O", 0.5465, 0.3459, 0.7505], ["O", 0.1212, 0.6426, 0.2583], ["Si", 0.118, 0.6499, 0.1362], ["O", 0.7657, 0.0377, 0.0219], ["O", 0.5513, 0.9732, 0.9985], ["B", 0.8469, 0.8911, 0.5206], ["O", 0.442, 0.3386, 0.5765], ["B", 0.777, 0.6013, 0.9692], ["B", 0.2869, 0.7279, 0.4952], ["B", 0.583, 0.9732, 0.9], ["B", 0.8526, 0.0001, 0.0708], ["O", 0.3749, 0.8165, 0.9176], ["O", 0.659, 0.7803, 0.4318], ["O", 0.2385, 0.3843, 0.9473], ["O", 0.8366, 0.0892, 0.8708], ["O", 0.7362, 0.3209, 0.4199], ["B", 0.5754, 0.9122, 0.0788], ["O", 0.2714, 0.9925, 0.3431], ["Si", 0.5996, 0.5951, 0.8421], ["O", 0.0029, 0.3412, 0.9518], ["Si", 0.9175, 0.5296, 0.1087]]}, "run_times": ["r²SCAN and HSE06 on the channel's crystal in our DFT code (8 atoms): 120 s on 16 vCPUs (Intel Xeon).", "melt, quench and vibrations of the glass with PET-MAD, 6 runs (130 atoms): 3,027 to 3,882 s each on 4 vCPUs (AMD EPYC).", "r²SCAN relaxation of the glass in our DFT code, 6 runs (130 atoms): 197 to 810 s each on 16 vCPUs (AMD EPYC, Intel Xeon).", "levels of the glass in our DFT code, once with HSE06 and twice with dielectric-dependent PBE0, 6 runs (130 atoms): 247 to 446 s each on 16 vCPUs (AMD EPYC).", "melt and quench of the insulator on the channel with PET-MAD, 10 runs (247 atoms): 653 to 1,836 s each on 16 vCPUs (AMD EPYC, Intel Xeon).", "r²SCAN relaxation of the stack in our DFT code, 10 runs (247 atoms): 145 to 438 s each on 16 vCPUs (AMD EPYC, Intel Xeon)."]}